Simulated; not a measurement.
{"formula": "Ba4Cu3SnO9", "space_group": "Pm-3n", "property": "magnetic ground state among collinear orders", "method": {"name": "r²SCAN+U (U = 3 eV on Cu)", "program": "dft", "known_error": "It can choose the wrong order, or give one to a crystal that really has none, and on three antiferromagnets of divalent Cu in our tests, r²SCAN with a U made the strongest coupling 1.3 to 1.9 times the measured one. Its competing phases and elements may have used any of our builds. Put on one zero, their energies agreed within 0.13 meV per atom in nine of ten, but about one magnetic run in fifty ended in another state."}, "notes": ["The moments are spins alone, and a site's is that within a sphere whose radius is about 0.4 of its atom's shortest bond.", "A label such as O2 counts that element's sites, in the structure's order.", "The values with spin–orbit coupling rest on a further run, with no atom moved and the spins started along c. All the others leave it out.", "In our tests on ten oxides and oxychlorides of divalent Cu, the gap in r²SCAN with a U missed measured ones by 0.4 eV on average, and was from 1.0 too narrow to 0.4 too wide."], "caution": "Some of these results are doubtful; see the notes after them.", "structure": {"cell": {"a": 7.987}, "sites": [["Ba", "8e", 0.25, 0.25, 0.25], ["Cu", "6b", 0, 0.5, 0.5], ["Sn", "2a", 0, 0, 0], ["O", "6c", 0.25, 0, 0.5], ["O", "12f", 0.2591, 0, 0]], "relaxed_in": "r²SCAN+U (U = 3 eV on Cu)", "starting_structure": "a calculated one from the Materials Project"}, "values": {"magnetic_order": "antiferromagnetic", "kind_of_order_is_decided_in_this_method": true, "net_moment_μB_per_formula_unit": 0.0, "site_moments_μB": {"Cu": [0.57, -0.57], "O2": [0.04, -0.04]}, "with_spin_orbit": {"sizes_of_spin_moments_μB": {"Cu": 0.57}}, "without_it_on_the_same_k_points": {"sizes_of_spin_moments_μB": {"Cu": 0.57}}, "list_of_orders": [{"order": "the ground state's order (spins opposed in all of the bridged Cu–Cu pairs at 4.00 Å, 1/3 of the other Cu–Cu pairs at 4.00 Å and 2/3 of the Cu–Cu pairs at 5.65 Å)", "energy_meV_per_magnetic_atom": -150}, {"order": "spins opposed in all of the bridged Cu–Cu pairs at 4.00 Å, all of the other Cu–Cu pairs at 4.00 Å and none of the Cu–Cu pairs at 5.65 Å", "energy_meV_per_magnetic_atom": -140}, {"order": "spins opposed in 2/3 of the bridged Cu–Cu pairs at 4.00 Å, 2/3 of the other Cu–Cu pairs at 4.00 Å and 2/3 of the Cu–Cu pairs at 5.65 Å", "energy_meV_per_magnetic_atom": -107}, {"order": "parallel spins", "energy_meV_per_magnetic_atom": 0}]}, "ground_state": {"method": "r²SCAN+U", "program": "dft", "energy_above_hull_meV_per_atom": 35}, "notes_on_the_results": {"notes": ["By their coarse meshes of k-points, the list's energies can be several meV off.", "Spins are opposed in 2/3 of the Cu–Cu pairs at 3.99 Å and in 2/3 at 5.65 Å. The pairs that O bridges at over 140° are Cu–O–Cu at 3.99 Å (180°), all opposed.", "This is the lowest state found from 12 collinear starts. The list's distances and energies, per Cu, are from rougher runs with fewer k-points, on the structure relaxed from parallel spins. With the two compared states relaxed and with the full k-points, this state lies 152 meV per Cu below parallel spins. The list leaves out further states, from −106 up. In the list, the state at 0 is a metal.", "The electrons with a U may settle in several states, and this is the lowest that a search found in this cell."]}}